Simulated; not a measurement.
{"formula": "La2Se3", "space_group": "Pnma", "property": "orbital make-up of the electronic states", "method": {"name": "r²SCAN+rVV10, with Löwdin's projections of the states", "program": "our DFT code", "known_error": "In our tests on 61 crystals, our DFT code and VASP agreed within 0.05 eV on a centre and 1 point on a share nine times in ten, but another choice of orbitals often changes a share by 10 to 60% of itself, and typically moves a centre by 0.1 eV, or by 0.3 for an early metal's d and 0.7 for a metal's p."}, "notes": ["Our DFT code projects the states on free atoms' orbitals, made orthogonal by Löwdin's method, and our own script averages over energy, so counts and shares are approximate.", "A shell's centre is the mean energy of the middle 80% of its filled states, over all its element's atoms, and its marks are the means around their 10% and 90% points. Its count includes its share of the bonds, so a formally empty shell has one too.", "Energies are from the valence-band top, and states are counted down to −12 eV, or −17 for La 5d and Se 4p. A shell may have gaps between its marks, so its centre is a mean and needn't be a level. Weight in a distant band can pull a mark far out, and the centre too.", "The shares of the highest filled and the lowest empty state are means over any states that are degenerate with them. Those within 0.3 eV can differ, since a flatter band nearby can outweigh that state.", "The rest of the states lies in shells that aren't named, such as most elements' outer s, or in no orbital, as between the atoms. Most metals' empty p shells aren't projected on, so their neighbours' counts and shares take in part of that weight.", "The d shell of La is wide enough to take in part of the neighbours' states, so its weight in the filled states can be too high.", "The f shell of La is empty in the free atom, so its count is mixed in from other states, and its weight in the filled states depends much on the projection.", "r²SCAN puts the empty f levels of La too low, so their share of the lowest empty states can be too high.", "These states are calculated without spin–orbit coupling, which would split Se 4p."], "caution": "The crystal's structure or ground state is in some doubt; see the notes after the results.", "structure": {"cell": {"a": 11.632, "b": 4.265, "c": 11.305}, "sites": [["La", "4c", 0.0091, 0.25, 0.1862], ["La", "4c", 0.1917, 0.25, 0.5059], ["Se", "4c", 0.1213, 0.25, 0.9439], ["Se", "4c", 0.2709, 0.25, 0.2016], ["Se", "4c", 0.4526, 0.25, 0.8738]], "relaxed_in": "r²SCAN+rVV10", "starting_structure": "a calculated one from the Alexandria database"}, "values": {"filled_shells": {"La 5d": {"electrons_per_atom": 1.8, "centre_eV": null, "lower_mark_eV": null, "upper_mark_eV": -1.0}, "La 4f": {"electrons_per_atom": 0.2, "centre_eV": -1.42, "lower_mark_eV": -3.6, "upper_mark_eV": -0.5}, "Se 4p": {"electrons_per_atom": 4.6, "centre_eV": -2.01, "lower_mark_eV": -3.4, "upper_mark_eV": -0.7}}, "shares_within_0.3_eV_of_the_valence_band_top_percent": {"Se 4p": 82, "La 5d": 9, "La 4f": 6, "the rest": 3}, "shares_within_0.3_eV_of_the_conduction_band_bottom_percent": {"La 5d": 83, "Se 4p": 7, "La 4f": 5, "the rest": 5}, "shares_of_the_highest_filled_state_percent": {"Se 4p": 82, "La 5d": 9, "La 4f": 7, "the rest": 3}, "shares_of_the_lowest_empty_state_percent": {"La 5d": 87, "Se 4p": 5, "La 4f": 2, "the rest": 5}}, "ground_state": {"method": "r²SCAN+rVV10", "program": "our DFT code", "energy_above_hull_meV_per_atom": 0, "magnetic_order": "none"}, "notes_on_the_results": {"notes": ["Part of La 5d lies far down, among the s bands, which pull its lower mark down to −11.1 eV, and can pull its centre too, which comes out at −3.10 eV, so neither is given as a value.", "The remaining notes are on the crystal's structure and ground state.", "Learned potentials relaxed some other structures of this formula and put them higher, and DFT didn't calculate them, so one may still be lower.", "At its size, the gap in r²SCAN+rVV10 is typically 20 to 40% too narrow, by our tests, and can be under half the real one."]}, "run_times": {"this_property": ["Our DFT code, r²SCAN+rVV10 single point with density of states (20 atoms, 63 k-points, 325-point k-mesh for the density of states): 65 s on 16 vCPUs (AMD EPYC)."]}}